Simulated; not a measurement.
{"formula": "Cu2Sc2Ge4O13", "space_group": "P2_1/m", "property": "electric field gradients and quadrupole couplings", "method": {"name": "r²SCAN+U (U = 3 eV on Cu)", "program": "dft", "known_error": "In our tests on 74 crystals, none a known magnet or with a U, 83 quadrupole couplings lay typically 10% from the measured ones, but small ones can be far off, and in four salts with nearly degenerate d orbitals Fe's Mössbauer splittings were mostly 1.6 to 3 times too large."}, "notes": ["The gradients are for atoms at rest. Vzz is the tensor's principal value of largest size. A coupling is the size of eQVzz/h, for the isotope's tabulated quadrupole moment Q (Stone, IAEA, INDC(NDS)-0833, 2021). A site's number counts its element's sites in the structure's order.", "The gradients are those of the magnetic state, whose order, uneven filling of the orbitals or slight distortion can give a site a gradient or an asymmetry that the structure's symmetry forbids. Where it makes a site's atoms differ, the largest is given. An NQR line leaves out the hyperfine field of that order, which would split it.", "The remaining notes are on the crystal's structure and ground state.", "In our tests on ten oxides and oxychlorides of divalent Cu, the gap in r²SCAN with a U missed measured ones by 0.4 eV on average, and was from 1.0 too narrow to 0.4 too wide.", "r²SCAN+U can choose the wrong magnetic order, or give one to a crystal that really has none."], "caution": "Some of these results are doubtful; see the notes after them.", "values": {"sites": {"Cu": {"Vzz_1e21_V_per_m2": -13.7, "asymmetry": 0.21, "Vzz_axis": "at 87° to its shortest bond (to O)", "isotope": "63Cu", "quadrupole_coupling_size_MHz": 72.8, "highest_NQR_line_MHz": 36.7}, "Sc": {"Vzz_1e21_V_per_m2": -3.06, "asymmetry": 0.82, "isotope": "45Sc", "quadrupole_coupling_size_MHz": 16.3, "highest_NQR_line_MHz": 3.24}, "Ge1": {"Vzz_1e21_V_per_m2": 6.19, "asymmetry": 0.04, "isotope": "73Ge", "quadrupole_coupling_size_MHz": 29.3, "highest_NQR_line_MHz": 4.89}, "Ge2": {"Vzz_1e21_V_per_m2": 4.97, "asymmetry": 0.55, "isotope": "73Ge", "quadrupole_coupling_size_MHz": 23.6, "highest_NQR_line_MHz": 3.83}, "Ge3": {"Vzz_1e21_V_per_m2": -2.52, "asymmetry": 0.68, "isotope": "73Ge", "quadrupole_coupling_size_MHz": 11.9, "highest_NQR_line_MHz": 1.91}, "Ge4": {"Vzz_1e21_V_per_m2": 2.85, "asymmetry": 0.56, "isotope": "73Ge", "quadrupole_coupling_size_MHz": 13.5, "highest_NQR_line_MHz": 2.19}, "O1": {"Vzz_1e21_V_per_m2": 9.09, "asymmetry": 0.39, "isotope": "17O", "quadrupole_coupling_size_MHz": 5.63, "highest_NQR_line_MHz": 1.64}, "O2": {"Vzz_1e21_V_per_m2": -10.0, "asymmetry": 0.78, "isotope": "17O", "quadrupole_coupling_size_MHz": 6.19, "highest_NQR_line_MHz": 1.7}, "O3": {"Vzz_1e21_V_per_m2": -10.3, "asymmetry": 0.77, "isotope": "17O", "quadrupole_coupling_size_MHz": 6.35, "highest_NQR_line_MHz": 1.75}, "O4": {"Vzz_1e21_V_per_m2": 12.9, "asymmetry": 0.29, "isotope": "17O", "quadrupole_coupling_size_MHz": 8.0, "highest_NQR_line_MHz": 2.36}, "O5": {"Vzz_1e21_V_per_m2": 9.18, "asymmetry": 0.32, "isotope": "17O", "quadrupole_coupling_size_MHz": 5.68, "highest_NQR_line_MHz": 1.67}, "O6": {"Vzz_1e21_V_per_m2": 9.02, "asymmetry": 0.83, "isotope": "17O", "quadrupole_coupling_size_MHz": 5.58, "highest_NQR_line_MHz": 1.52}, "O7": {"Vzz_1e21_V_per_m2": -10.0, "asymmetry": 0.58, "isotope": "17O", "quadrupole_coupling_size_MHz": 6.2, "highest_NQR_line_MHz": 1.76}, "O8": {"Vzz_1e21_V_per_m2": 8.36, "asymmetry": 0.05, "isotope": "17O", "quadrupole_coupling_size_MHz": 5.17, "highest_NQR_line_MHz": 1.55}, "O9": {"Vzz_1e21_V_per_m2": 8.85, "asymmetry": 0.69, "isotope": "17O", "quadrupole_coupling_size_MHz": 5.48, "highest_NQR_line_MHz": 1.52}}}, "structure": {"cell": {"a": 4.905, "b": 8.723, "c": 12.352, "beta": 95.82}, "sites": [["Cu", "4f", 0.0474, 0.0031, 0.1229], ["Sc", "4f", 0.0474, 0.5604, 0.3722], ["Ge", "2e", 0.3999, 0.25, 0.4856], ["Ge", "2e", 0.5042, 0.25, 0.7683], ["Ge", "2e", 0.6023, 0.25, 0.007], ["Ge", "2e", 0.6679, 0.25, 0.2472], ["O", "2e", 0.2085, 0.25, 0.6773], ["O", "2e", 0.357, 0.25, 0.8939], ["O", "2e", 0.437, 0.25, 0.1269], ["O", "2e", 0.4493, 0.25, 0.3473], ["O", "2e", 0.7115, 0.25, 0.5669], ["O", "4f", 0.1286, 0.585, 0.7495], ["O", "4f", 0.197, 0.5851, 0.9958], ["O", "4f", 0.2103, 0.0819, 0.4962], ["O", "4f", 0.2899, 0.5871, 0.2403]], "relaxed_in": "r²SCAN+U (U = 3 eV on Cu)", "starting_structure": "a measured one from the Crystallography Open Database"}, "ground_state": {"method": "r²SCAN+U", "program": "dft", "energy_above_hull_meV_per_atom": 8, "magnetic_order": "antiferromagnetic"}, "notes_on_the_results": {"notes": ["By Löwdin's projections, Cu's d orbitals hold 9.25 electrons, and dxy + dx²−y² − (dxz + dyz)/2 − dz² is −0.67, with z along the axis of Vzz. These counts move charge from anions to cations, so they compare only between sites with like neighbours, and to about 0.03 electron. A positive imbalance makes Vzz more positive, but uneven p orbitals, which aren't counted, often outweigh it.", "Where the asymmetry is near 1, Vzz's sign and axis say little.", "The remaining notes are on the crystal's structure and ground state.", "The electrons with a U may settle in several states, and this is the lowest that a search found in this cell."]}, "run_times": {"this_property": ["r²SCAN+U single point with electric field gradients (42 atoms, 72 k-points, spin-polarised): 2.2 min on 16 vCPUs (AMD EPYC).", "r²SCAN+U single point (42 atoms, 72 k-points, spin-polarised): 2.2 min on 16 vCPUs (AMD EPYC).", "Together these used 71 vCPU-minutes."]}}